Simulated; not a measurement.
{"formula": "SrMoMnP2", "space_group": "I-4m2", "property": "plasma frequency and Fermi velocity", "method": {"name": "r²SCAN", "program": "The DFT code and BoltzTraP2 26.3.1", "known_error": "In our tests on 28 metals, its plasma frequencies missed the measured ones by 13% in the median and were mostly too high, most of all in the magnets Fe and FeSn, at 1.7 and 2.6 times the measured."}, "notes": ["BoltzTraP2 interpolated the bands from 210 irreducible k-points. The sums over the Fermi surface are at 300 K, without spin–orbit coupling. The plasma frequency is Drude's, unscreened. All electrons are taken to have one mean free path λ, which isn't calculated. Correlations that make electrons heavier are left out.", "These are the figures of the magnetic order that is given, and can change much with that order.", "The remaining notes are on the crystal's structure and ground state.", "r²SCAN can give a metal moments that are too large, or that the real one lacks, and can choose the wrong order."], "structure": {"cell": {"a": 3.939, "c": 12.418}, "sites": [["Sr", "2a", 0, 0, 0], ["Mo", "2c", 0, 0.5, 0.25], ["Mn", "2d", 0, 0.5, 0.75], ["P", "4e", 0, 0, 0.3606]], "relaxed_in": "r²SCAN", "starting_structure": "a calculated one from the Alexandria database"}, "values": {"plasma_frequency_eV": 3.1, "rms_fermi_velocity_1e5_m_per_s": 3.8, "resistivity_times_mean_free_path_1e-16_ohm_m2": 20.4, "lowest_plasma_frequency_eV": 1.96, "highest_plasma_frequency_eV": 3.54, "resistivity_times_mean_free_path_along_best_axis_1e-16_ohm_m2": 16.3, "resistivity_times_mean_free_path_along_worst_axis_1e-16_ohm_m2": 41.7, "spin_polarisation_of_current_percent": -32}, "ground_state": {"method": "r²SCAN", "program": "dft", "energy_above_hull_meV_per_atom": 78, "magnetic_order": "ferromagnetic"}, "notes_on_the_results": {"notes": ["The plasma frequency is 3.54 eV in the ab plane and 1.96 along c, with a root mean square of 3.10.", "The resistivity times λ is 16.3 × 10⁻¹⁶ Ω m² in the ab plane and 41.7 along c, with a harmonic mean of 20.4.", "The mean plasma frequency is 1.81 eV for the majority spin and 2.52 eV for the minority spin, which add in squares. In these sums the two spins have 0.18 and 0.31 states per eV and atom, with root-mean-square velocities of 3.65 and 3.88 × 10⁵ m/s. With one relaxation time, the current's spin polarisation is 32%, in favour of the minority spin."]}, "run_times": {"this_property": ["r²SCAN single point with band energies (5 atoms, 1,024 k-points, bands at 87 k-points, spin-polarised): 32 s on 4 vCPUs (AMD EPYC).", "r²SCAN single point with band energies, 2 runs (5 atoms, 1,024 k-points, spin-polarised): 14 s (bands at 210 k-points) and 17 s (bands at 320 k-points) on 16 vCPUs (AMD EPYC).", "BoltzTraP2, band interpolation and Boltzmann transport, 2 runs (5 atoms, 7 bands): 5 s (87 irreducible k-points) and 5 s (210 irreducible k-points) on 4 vCPUs (AMD EPYC).", "Together these used 11 vCPU-minutes."]}}